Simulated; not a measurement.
{"title": "Further dissociation, on bare Ta(110): first SiH₂Cl₂ dissociates at its bond to Cl; and in this step the fragment gives Cl to the face", "sort": "further dissociation", "process": "Steps of this sort occur in chemical vapour and atomic layer deposition. These molecules and this surface are one of many combinations that were calculated for comparison, and need not be a working process.", "equation": "SiH₂Cl* → SiH₂* + Cl*", "notation": "A star marks what is bound to the surface.", "surface": "bare Ta(110), carrying the product of SiH₂Cl₂ → SiH₂Cl* + Cl*. Its Si atom is bonded to three Ta of the face's own", "molecules": ["SiH₂Cl₂, dichlorosilane (DCS)"], "series": [{"series": "on several surfaces: first SiH₂Cl₂ dissociates at its bond to Cl; and in this step the fragment gives Cl to the face", "what_changes": "the surface", "here": "bare Ta(110)"}, {"series": "on bare Ta(110): SiH₂Cl₂ loses one Cl after another, the first as it arrives from the gas", "what_changes": "the number of ligands already lost", "here": 1}], "method": {"slab": "The slab was cut from the bulk crystal, with 4 atomic layers. The lowest 2 are held at the bulk's places. The cell has r²SCAN+rVV10's own lattice constants. For this record DFT relaxed all but the 32 held atoms of the slab's 69 (Ta₆₄SiH₂Cl₂), in a periodic cell of 11.41 by 11.41 Å at 109° (1.23 nm²) that is 22.5 Å high.", "dft": "Plane-wave PAW DFT in our DFT code, with a cutoff of 510 eV (around which the plane waves fade out), a 3×3 mesh of k-points shifted from Γ by 0.5 and 0.5 of a step, Gaussian smearing of 0.2 eV and a dipole correction. Structures were converged on r²SCAN+rVV10's own forces, to 0.03 eV/Å unless a doubt says otherwise, by our optimiser, in which a learned potential only chooses the next point. Each energy is then a single point with a search for lower electronic states, magnetic ones included. The values in rev-vdW-DF2 and RPBE are such single points on r²SCAN+rVV10's structures, and not those methods' own minima or saddles. RPBE has no dispersion term, so can put a state that dispersion binds, as it does a large adsorbed molecule, far too high.", "search": "Paths were searched with the potential PET-MAD (PET-MAD-S 1.6, learned from r²SCAN without spin), with D3(BJ) added. From 3 choices of reacting atoms it relaxed 224 poses with the bonds half made, tried to climb from 35 of them to saddles, and drove the bonds from 20 other starts, and found 8 paths, repeats included. The choices were of these sorts: towards a Ta atom bonded to one Si and ten Ta; towards a TaH bonded to one Si and ten Ta. A second learned potential made 142 further searches for saddles. 3 of the lowest paths were then tried in DFT. The record gives one that runs downhill from the gas if there is one, and otherwise the lowest, preferring those without side reactions. Each saddle has a negative curvature in DFT, and was followed down on both sides. A lower path, or another reaction altogether, may exist.", "zero_point_terms": "They are harmonic, from the vibrations of 7 atoms at and around the reacting bonds, with all the others held. Each is for r²SCAN+rVV10's own states, and needn't suit a method whose value is between others.", "warnings": "The optimiser's points go through the program's interface for dynamics, which can warn of a trajectory's energy whenever the search jumps to an unrelated structure. A real change of electronic state at a given structure shows against its single point, and is then listed as a doubt."}, "known_errors": ["This sort of step hasn't been checked against measurements. Where 17 of our saddles' energies from the gas were set against experiments, mostly for small molecules on silicon and metals, r²SCAN+rVV10 was off by 0.38 eV on average (70% of their mean size), and too low in 16. On the same structures the error was 0.30 eV (55%) in rev-vdW-DF2, 0.28 eV (51%) in RPBE.", "In 97 random steps of this kind, searched with one potential, a second search with twice the tries found a path more than 0.1 eV lower, or one with no barrier, in 16, where barriers averaged 0.9 eV. Three slower ones hadn't ended, and neither search can find a mechanism that wasn't among its routes.", "On our structures, mostly of non-metals, VASP's single points repeated 133 of r²SCAN+rVV10's barriers to 0.008 eV on average (1% of their mean size), and 159 reaction energies to 0.012 eV (1%). A finer k-mesh moved such values by under 0.01 eV on average (under 1%), and by 0.17 eV at most.", "Energies are electronic ones, extrapolated to no smearing, with no zero-point, thermal or entropy terms and no spin–orbit coupling. They hold for this slab and coverage, and the slab's size wasn't varied for this case."], "doubts": ["Some of these results are doubtful; see the notes after them."], "reacting_bonds": {"site_and_mechanism": "towards a Ta atom bonded to one Si and ten Ta", "bonds_to_break": ["Si65–Cl68"], "pairs_that_the_search_drew_together": ["Cl68–Ta55"]}, "outcome": "One saddle was found on the path.", "values": [{"quantity": "barrier", "definition": "The energy of the saddle less that of the surface before the step.", "eV": {"r²SCAN+rVV10": 0.42, "rev-vdW-DF2": 0.38, "RPBE": 0.51}, "agreement": "The slab's 2 methods with dispersion span 0.04 eV, or 10% of r²SCAN+rVV10's value.", "zero_point_term_to_add_eV": {"r²SCAN+rVV10": -0.03}}, {"quantity": "reverse barrier", "definition": "The energy of the saddle less that of the path's end.", "eV": {"r²SCAN+rVV10": 1.75, "rev-vdW-DF2": 1.56, "RPBE": 1.43}, "agreement": "The slab's 2 methods with dispersion span 0.19 eV, or 11% of r²SCAN+rVV10's value.", "zero_point_term_to_add_eV": {"r²SCAN+rVV10": -0.04}}, {"quantity": "reaction energy", "definition": "The energy of the path's end less that of the surface before the step. It's negative where the step releases energy. The product is the minimum in which this path ends, and may not be the lowest.", "eV": {"r²SCAN+rVV10": -1.33, "rev-vdW-DF2": -1.18, "RPBE": -0.92}, "agreement": "The slab's 2 methods with dispersion agree on the sign, and span 0.15 eV, or 11% of r²SCAN+rVV10's value. RPBE, without dispersion, has the same sign as r²SCAN+rVV10.", "zero_point_term_to_add_eV": {"r²SCAN+rVV10": 0.01}}], "rate_constants": {"about": "log₁₀ of rates in s⁻¹ over one saddle at one site, by harmonic transition-state theory. Each takes its method's energies, and r²SCAN+rVV10's quantum vibrations of the atoms that the zero-point terms cover, with those under 50 cm⁻¹ raised to that. The spread is that of the methods with dispersion. It isn't the whole error, since tunnelling, other paths, anharmonic motion and the other atoms' entropy are left out. None is given where a barrier is too low for the theory, or from a molecule that the method binds by under 3kT. They haven't been checked against measurements, and aren't rates of growth or etching.", "tables": [{"of": "From the surface before the step over the saddle.", "rates": [{"celsius": 100, "log10_per_second": {"r²SCAN+rVV10": 7.4, "rev-vdW-DF2": 7.9, "RPBE": 6.2}, "spread_in_decades": 0.5}, {"celsius": 200, "log10_per_second": {"r²SCAN+rVV10": 8.6, "rev-vdW-DF2": 9.0, "RPBE": 7.6}, "spread_in_decades": 0.4}, {"celsius": 300, "log10_per_second": {"r²SCAN+rVV10": 9.3, "rev-vdW-DF2": 9.7, "RPBE": 8.6}, "spread_in_decades": 0.4}, {"celsius": 400, "log10_per_second": {"r²SCAN+rVV10": 9.9, "rev-vdW-DF2": 10.2, "RPBE": 9.2}, "spread_in_decades": 0.3}]}, {"of": "Backwards from the path's end over the saddle.", "rates": [{"celsius": 100, "log10_per_second": {"r²SCAN+rVV10": -10.2, "rev-vdW-DF2": -7.5, "RPBE": -5.8}, "spread_in_decades": 2.7}, {"celsius": 200, "log10_per_second": {"r²SCAN+rVV10": -5.2, "rev-vdW-DF2": -3.1, "RPBE": -1.8}, "spread_in_decades": 2.1}, {"celsius": 300, "log10_per_second": {"r²SCAN+rVV10": -2.0, "rev-vdW-DF2": -0.3, "RPBE": 0.8}, "spread_in_decades": 1.7}, {"celsius": 400, "log10_per_second": {"r²SCAN+rVV10": 0.3, "rev-vdW-DF2": 1.7, "RPBE": 2.7}, "spread_in_decades": 1.4}]}]}, "notes": ["A separate search over sites and conformers found no product of this equation alone that lies more than 0.05 eV below this path's.", "rev-vdW-DF2's values are less sure, since the program warned of the surface before the step (density in vacuum).", "RPBE's values are less sure, since the program warned of the surface before the step (density in vacuum)."], "states": {"about": "All of these are r²SCAN+rVV10's, unless a key names another method. An atom's number is its place in the cell, and a bonded neighbour is any atom within about 1.3 times the sum of the covalent radii, which at a saddle can be a mere contact. Energies count from the surface before the step, with any arriving gas far away. An imaginary wavenumber is from DFT's curvature along a direction that the optimiser's model gave, so its size is a lower limit. Stiff vibrations are the harmonic ones above 1300 cm⁻¹, of the atoms around the reacting bonds alone. A d band's centre is taken from 10 eV below the Fermi level to 5 eV above. The dipole is the whole cell's, and is positive where its positive end is on top.", "in_order": [{"state": "the surface before the step", "is": "a minimum", "energy_eV": 0.0, "lengths_Å": {"Si65–Cl68": 2.05, "Cl68–Ta55": 4.15}, "stiff_vibrations_per_cm": [1421, 1476], "bonded_neighbours_Å": {"Ta55": "Si65 2.67, 10 Ta at 2.79 to 3.36", "Si65": "H66 1.66, H67 1.68, Cl68 2.05, Ta51 2.56, Ta50 2.57, Ta55 2.67", "Cl68": "Si65 2.05"}, "bader_charges_e": {"Ta55": 0.09, "Si65": 1.14, "Cl68": -0.77}, "work_function_eV": 4.96, "d_band_centres_from_the_fermi_level_eV": {"Ta55": 0.55}, "dipole_e_Å": 0.05}, {"state": "the path's start", "is": "a minimum", "energy_eV": 0.0, "lengths_Å": {"Si65–Cl68": 2.05, "Cl68–Ta55": 4.17}}, {"state": "the saddle", "is": "a saddle", "energy_eV": 0.42, "lengths_Å": {"Si65–Cl68": 2.13, "Cl68–Ta55": 2.82}, "imaginary_wavenumber_per_cm": 202, "stiff_vibrations_per_cm": [1621, 1952], "bonded_neighbours_Å": {"Ta55": "Si65 2.66, Cl68 2.82, 10 Ta at 2.82 to 3.38", "Si65": "H66 1.53, H67 1.59, Cl68 2.13, Ta51 2.52, Ta50 2.55, Ta55 2.66", "Cl68": "Si65 2.13, Ta55 2.82"}, "bader_charges_e": {"Ta55": 0.2, "Si65": 1.29, "Cl68": -0.77}, "work_function_eV": 4.59, "dipole_e_Å": 0.29, "other_bonds_since_the_reactants": "Ta50–H66 parted"}, {"state": "the path's end", "is": "a minimum", "energy_eV": -1.33, "lengths_Å": {"Si65–Cl68": 3.78, "Cl68–Ta55": 2.53}, "stiff_vibrations_per_cm": [1442, 2181], "bonded_neighbours_Å": {"Ta55": "Cl68 2.53, Si65 2.69, 10 Ta at 2.81 to 3.44", "Si65": "H66 1.49, H67 1.65, Ta51 2.55, Ta50 2.56, Ta55 2.69", "Cl68": "Ta55 2.53, Ta60 2.53, Ta59 2.65"}, "bader_charges_e": {"Ta55": 0.3, "Si65": 0.56, "Cl68": -0.72}, "work_function_eV": 4.67, "dipole_e_Å": 0.24, "other_bonds_since_the_reactants": "Ta59–Cl68 and Ta60–Cl68 formed, and Ta50–H66 parted"}]}, "structures": {"about": "Positions in Å of the reacting groups and the atoms that hold them, with the vacuum along +z. The slab is periodic in its plane, so two bonded atoms may be printed a cell apart. The minima and saddles are r²SCAN+rVV10's.", "the path's start": "Ta50 2.88 7.95 12.93; Ta51 1.84 10.95 12.93; Ta55 4.77 10.74 12.93; Ta59 7.59 10.81 12.86; Ta60 6.63 13.45 12.88; Si65 3.11 9.71 14.77; H66 2.32 8.24 14.75; H67 1.63 10.51 14.77; Cl68 3.48 9.82 16.79", "the saddle": "Ta50 2.89 7.97 12.90; Ta51 1.80 10.86 12.92; Ta55 4.80 10.75 13.02; Ta59 7.61 10.80 12.85; Ta60 6.64 13.45 12.87; Si65 3.07 9.70 14.76; H66 2.84 8.29 15.29; H67 1.83 10.67 14.99; Cl68 4.68 10.60 15.82", "the path's end": "Ta50 2.85 7.95 12.87; Ta51 1.86 10.86 12.98; Ta55 4.73 10.69 12.99; Ta59 7.64 10.76 12.92; Ta60 6.70 13.51 12.93; Si65 3.09 9.59 14.82; H66 3.26 9.52 16.30; H67 1.83 10.67 14.88; Cl68 6.10 11.87 14.76"}, "notes_on_the_results": {"doubts": ["The program warned of the electronic state or energy of the surface before the step (density in vacuum).", "The program warned of the electronic state or energy of the path's start (density in vacuum)."]}, "run_times": ["search for the lowest product with the learned potential PET-MAD and D3(BJ), 2 runs (69 atoms): 186 to 187 s each on 16 vCPUs (AMD EPYC, Intel Xeon).", "first guesses at the step's saddles with the learned potential PET-MAD and D3(BJ), 2 runs (69 atoms): 235 to 239 s each on 16 vCPUs (AMD EPYC, Intel Xeon).", "relaxations with a learned potential, and not DFT, 2 runs (69 atoms): 28 to 29 s each on one shared H100.", "r²SCAN+rVV10 relaxation in our DFT code, with the learned potential PET-MAD choosing the steps, 8 runs (64 to 69 atoms): 168 to 969 s each on 16 vCPUs (AMD EPYC, Intel Xeon, Intel Xeon Platinum 8375C).", "r²SCAN+rVV10 single point in our DFT code, with a search for lower electronic states, 10 runs (64 to 69 atoms): 1,048 to 4,401 s each on 16 vCPUs (AMD EPYC, AMD EPYC 9755, Intel Xeon).", "r²SCAN+rVV10 relaxation of a molecule in our DFT code, with the learned potential PET-MAD choosing the steps (5 atoms): 16 s on 8 vCPUs (AMD EPYC).", "r²SCAN+rVV10 single point of a molecule in our DFT code, with a search for lower electronic states (5 atoms): 19 s on 8 vCPUs (AMD EPYC).", "search for the step's paths with the learned potential PET-MAD and D3(BJ) (69 atoms): 1,995 s on 16 vCPUs (AMD EPYC).", "searches for saddles and their ends with a learned potential, and not DFT, 3 runs (69 atoms): 15 to 230 s each on one shared H100.", "turning groups about their bonds, with no energies: 3 s on 4 vCPUs (Intel Xeon).", "checks of the proposed structures with the learned potential PET-MAD and D3(BJ), 2 runs (69 atoms): 25 to 58 s each on 8 vCPUs (Intel Xeon).", "r²SCAN+rVV10 search for saddles and their ends in our DFT code, with the learned potential PET-MAD choosing the steps (69 atoms): 3,165 s on 16 vCPUs (AMD EPYC).", "a run of our DFT code that needed more memory (69 atoms): 1,050 s on 16 vCPUs (Intel Xeon).", "r²SCAN+rVV10 single point in our DFT code, with a search for lower electronic states (69 atoms): 2,194 s on 32 vCPUs (AMD EPYC).", "rev-vdW-DF2 single point in our DFT code, with a search for lower electronic states (69 atoms): 1,469 s on 16 vCPUs (Intel Xeon).", "RPBE single point in our DFT code, with a search for lower electronic states (69 atoms): 632 s on 16 vCPUs (AMD EPYC).", "rev-vdW-DF2 single points on 2 structures in our DFT code, with a search for lower electronic states (69 atoms): 1,853 s on 16 vCPUs (AMD EPYC 9755).", "RPBE single points on 2 structures in our DFT code, with a search for lower electronic states (69 atoms): 2,095 s on 16 vCPUs (AMD EPYC 9755).", "r²SCAN+rVV10 force constants by finite differences in our DFT code, 3 runs (69 atoms): 3,006 to 4,609 s each on 16 vCPUs (Intel Xeon, Intel Xeon 6975P-C)."]}